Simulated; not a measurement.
{"formula": "MgPt6B3", "space_group": "Cm", "property": "relaxed structure and formation energy", "method": {"name": "r²SCAN", "program": "our DFT code", "known_error": "On alloys and other crystals with few anions or none in our tests, it missed measured formation enthalpies by 0.05 eV per atom and volumes by 1.5% on average. Its competing phases and elements may have used any of our builds. Put on one zero, their energies agreed within 0.13 meV per atom in nine of ten, but about one magnetic run in fifty ended in another state."}, "notes": ["A learned potential took the relaxation's first steps, and DFT finished it. No distortion of lower symmetry was looked for, except any that an order of spins or orbitals brings, so the crystal may be unstable against one.", "The values with spin–orbit coupling rest on a further run, with no atom moved. All the others leave it out. In our tests on six compounds, our DFT code and VASP differed by 0.01 eV per atom on average in the coupling's effect on the formation energy.", "The hull is built from a list of measured and predicted phases of these elements, in the same method. Most of those were relaxed by a learned potential and then loosely by DFT, which in a few left the potential's cell as it was.", "In our tests the cohesive energies of 22 transition metals missed by 0.4 eV per atom on average, and a compound carries its elements' errors in proportion.", "The states at the Fermi level are averaged over about 0.1 eV.", "A label such as Pt1 counts that element's sites, in the structure's order.", "The formation energy is relative to hcp Mg, fcc Pt and α-rhombohedral B.", "Our list of phases has no other structure of this formula, so none was compared."], "values": {"formation_energy_eV_per_atom": -0.412, "energy_above_hull_meV_per_atom": 32, "cohesive_energy_eV_per_atom": 5.85, "band_gap_eV": 0.0, "states_at_fermi_level_per_eV_per_atom": 0.24, "unenhanced_sommerfeld_coefficient_mJ_per_K2_per_mol_of_atoms": 0.57, "density_g_per_cm3": 14.9, "volume_Å3_per_atom": 13.68, "magnetic_order": "none", "formation_energy_with_spin_orbit_eV_per_atom": -0.379, "band_gap_with_spin_orbit_eV": 0.0, "states_at_fermi_level_with_spin_orbit_per_eV_per_atom": 0.25, "dimensions_of_bonding": 3, "is_polar": true, "nearest_neighbours_Å": {"Pt–B": 2.09, "Mg–B": 2.57}, "neighbours": {"Mg": "2 B at 2.57 and 3.12 Å and 9 Pt at 2.68 to 3.03 Å [2 more B at 3.22 Å]", "Pt1": "3 B (1 at 2.16 and 2 at 2.24 Å), 6 Pt (1 at 2.70, 4 at 2.76 and 1 at 2.78 Å) and 2 Mg at 2.70 and 3.03 Å", "Pt2": "3 B (1 at 2.12 and 2 at 2.13 Å), 6 Pt at 2.70 to 3.03 Å and 1 Mg at 2.96 Å", "Pt3": "2 B at 2.15 and 2.16 Å (94° apart), 6 Pt at 2.67 to 2.83 Å and 2 Mg at 2.68 and 2.94 Å", "Pt4": "3 B (1 at 2.09, 1 at 2.15 and 1 at 2.20 Å), 7 Pt at 2.67 to 3.14 Å and 1 Mg at 2.96 Å", "B1": "4 Pt (2 at 2.09, 1 at 2.12 and 1 at 2.16 Å) and 2 Mg at 2.57 and 3.12 Å", "B2": "6 Pt at 2.13 to 2.24 Å [distorted BPt₆ trigonal prism]"}, "lowest_mixture_of_other_formulas": [{"formula": "Pt2B", "space_group": "Pnnm", "share_of_atoms": 0.45, "formation_energy_eV_per_atom": -0.285, "structure_is_by_analogy": true}, {"formula": "Mg2Pt6B", "space_group": "Fm-3m", "share_of_atoms": 0.45, "formation_energy_eV_per_atom": -0.702, "structure_is_from": "Alexandria"}, {"formula": "B", "share_of_atoms": 0.1}], "energy_above_that_mixture_meV_per_atom": 32}, "structure": {"cell": {"a": 5.579, "b": 9.461, "c": 5.433, "beta": 107.45}, "sites": [["Mg", "2a", 0, 0, 0], ["Pt", "2a", 0.4321, 0, 0.8713], ["Pt", "2a", 0.4964, 0, 0.3987], ["Pt", "4b", 0.224, 0.2632, 0.883], ["Pt", "4b", 0.4351, 0.3172, 0.4169], ["B", "2a", 0.156, 0, 0.4951], ["B", "4b", 0.0456, 0.3277, 0.1654]], "relaxed_in": "r²SCAN", "before_relaxation": {"source": "a calculated one from the Alexandria database", "space_group": "Cm", "cell": {"a": 5.614, "b": 9.531, "c": 5.458, "beta": 106.98}, "sites": [["Mg", "2a", 0, 0, 0], ["Pt", "2a", 0.434, 0, 0.872], ["Pt", "2a", 0.4935, 0, 0.3979], ["Pt", "4b", 0.2253, 0.2631, 0.8832], ["Pt", "4b", 0.4308, 0.3179, 0.4185], ["B", "2a", 0.1537, 0, 0.4991], ["B", "4b", 0.0438, 0.3269, 0.1656]]}}, "notes_on_the_results": {"notes": ["No lower state came from starting with parallel spins."]}, "run_times": {"relaxation_and_ground_state": ["The learned potential PET-MAD, first guess at the structure, which DFT may not use (10 atoms): 14 s on 4 vCPUs (AMD EPYC).", "Our DFT code, r²SCAN single point, 2 runs (10 atoms): 20 s (240 k-points, light settings) and 24 s (80 k-points, spin-polarised) on 4 vCPUs (Intel Xeon).", "Our DFT code, r²SCAN single point, 3 runs (10 atoms): from 7 s (240 k-points, spin-polarised, light settings) to 18 s (648 k-points) on 16 vCPUs, summing to 34 s.", "Our DFT code, r²SCAN relaxation (10 atoms, 288 k-points, 7 steps): 10 s on 16 vCPUs (AMD EPYC).", "Our DFT code, r²SCAN single point with band energies (10 atoms, 7×7×7 k-mesh, bands at 452 k-points): 35 s on 16 vCPUs (Intel Xeon).", "Our DFT code, r²SCAN single point with density of states (10 atoms, 135 k-points, 1,080-point k-mesh for the density of states): 12 s on 16 vCPUs (AMD EPYC).", "Our DFT code, r²SCAN+SOC single point with density of states (10 atoms, 135 k-points, 1,080-point k-mesh for the density of states): 30 s on 16 vCPUs (AMD EPYC).", "Together these used 36 vCPU-minutes."]}}